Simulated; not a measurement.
{"formula": "C", "space_group": "Fd-3m", "property": "the optical frequencies, with the atoms that move in each", "method": {"name": "lattice dynamics at Γ, starting from the crystal as relaxed in vdW-DF-cx", "program": "VASP 6.6.1", "run_in": "vdW-DF-cx", "as_run": ["VASP calculated the vibrations at Γ from displacements in vdW-DF-cx, for the relaxed crystal."], "in_general": "The harmonic frequencies at the zone centre of the primitive cell are calculated in the ground state's own method and magnetic order, for a metal or an insulator. They leave out the longitudinal shift, anharmonicity and the rest of the zone, so they can't show that a crystal is stable. Against 15 or more crystals' measurements, r²SCAN's and HSE06's highest frequency was typically 2 or 3% off, more if soft. Our DFT code gives the force constants, or VASP the forces on displaced atoms, from which our own scripts take them. The scripts impose the crystal's symmetry and the acoustic sum rule, and find the modes."}, "notes": ["VASP calculated the vibrations at Γ from displacements in vdW-DF-cx, for the relaxed crystal."], "values": {"lowest_optical_vibration_at_Γ_in_cm⁻¹": 1299, "highest_vibration_at_Γ_without_the_longitudinal_shift_in_cm⁻¹": 1299}, "structure": {"origin_choice": 2, "cell": {"a": 3.565}, "sites": [["C", "8a", 0.125, 0.125, 0.125]], "relaxed_in": "vdW-DF-cx", "starting_structure": "a measured one from the Crystallography Open Database"}, "notes_on_the_results": {"notes": ["Optical vibrations at Γ in cm⁻¹: 1299 (×3).", "The root mean square of all the frequencies at Γ, with the three acoustic ones as zero, is 919 cm⁻¹."]}, "run_times": {"this_calculation": ["VASP, vdW-DF-cx forces in one displaced cell for Γ phonons (2 atoms, 9×9×9 k-mesh): 16 s on 16 vCPUs (Intel Xeon)."]}}